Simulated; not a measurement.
{"formula": "LaPdSn2", "space_group": "P2_1/m", "property": "optical response and colour of a metal", "method": {"name": "r²SCAN", "program": "dft", "known_error": "In our tests on 21 metals, its reflectance near 633 nm missed the measured one by 4 percentage points in the median, but by 19 to 28 in copper, TiN and AuAl₂, and in an earlier test by 38 in VN."}, "notes": ["The spectrum is that of independent particles, without local fields or spin–orbit coupling. The free electrons' damping isn't calculated, but taken as 0.1 eV. The transitions between bands are smeared by 0.1 eV, and their lifetimes, which would smooth peaks and dips, are left out.", "A reflectance is a flat surface's at normal incidence, and the colour is that of its mirror reflection in daylight. They and ε are means over polarisations. The film is free-standing and has that mean ε, and the sunlight is AM1.5G. The sphere is far smaller than the wavelength, and a value for a range is a mean over photon energy.", "r²SCAN misplaces the f levels of La, so the transitions from or to them are unreliable.", "The lowest plasmon is taken as the first energy at which ε₁ rises through zero with an ε₂ under 2, or under 5 if that zero is sharp. The strongest peak of energy loss can lie far higher. Over 8 eV ε₁ often grazes zero, so the plasmon can be many eV wide, and another zero could have counted. Its energy hasn't been tested against measurement."], "structure": {"cell": {"a": 4.605, "b": 4.603, "c": 9.803, "beta": 102.52}, "sites": [["La", "2e", 0.1327, 0.25, 0.2201], ["Pd", "2e", 0.3311, 0.25, 0.6478], ["Sn", "2e", 0.3866, 0.25, 0.9186], ["Sn", "2e", 0.7587, 0.25, 0.4992]], "relaxed_in": "r²SCAN", "starting_structure": "a calculated one from the Alexandria database"}, "values": {"unscreened_plasma_energy_of_free_electrons_eV": 3.99, "least_unscreened_plasma_energy_over_polarisations_eV": 3.0, "polarisation_of_plasmon_and_onset": "in the direction in which the crystal conducts best", "lowest_plasmon_eV": 12.36, "interband_onset_eV": null, "reflectance_percent": {"450 nm": 47, "550 nm": 49, "633 nm": 51, "650 nm": 52}, "permittivity_at_633_nm": {"ε1": 1.4, "ε2": 18}, "interband_ε2": {"0.5 eV": 42, "0.75 eV": 26, "1 eV": 17, "1.25 eV": 17, "1.5 eV": 20, "2 eV": 18, "3 eV": 14, "5 eV": 8.6}, "colour_CIELAB": {"L*": 76, "a*": 1, "b*": 2, "C*": 2}, "sunlight_absorbed_by_an_opaque_piece_percent": 47, "daylight_through_a_10_nm_film_percent": 27, "width_of_hyperbolic_range_eV": 0.0, "absorption_of_a_small_sphere_in_water_um2_per_um3": {"400 to 700 nm": 16, "700 to 1350 nm": 6.6}, "mean_interband_ε2_from_800_to_2500_nm": 22}, "ground_state": {"method": "r²SCAN", "program": "dft", "energy_above_hull_meV_per_atom": 0, "magnetic_order": "none"}, "notes_on_the_results": {"notes": ["The free electrons' plasma energy is 3.99 eV (4.5 along b, 4.4 along a and 3.0 perpendicular to the ab plane). The plasmon is given for light polarised in the direction in which the crystal conducts best. That polarisation's ε₁ first rises through zero at 1.19 eV, but with an ε₂ of 21 that is too damped to count as a plasmon. The lowest zero that is sharp, or has little loss, is the plasmon at 12.36 eV.", "Up to 8 eV, the mean ε₂ of the transitions between bands has a local peak of 20 at 1.6 eV. For light polarised in the direction in which the crystal conducts best, the ε₂ of the transitions between bands is already over 1 at 0.3 eV, the lowest energy that is looked at, so no onset is given. A clear window, in which it stays under 1 just above the plasmon, is looked for only where the plasmon lies under 5 eV.", "At 633 nm, by axis, ε is −1.3 + 18i along b, 1.3 + 17i along a and 4.1 + 20i perpendicular to the ab plane. Depending on the polarisation, the reflectance runs from 50 to 54%, a contrast of 4 points.", "The absorption of a small sphere of it in water has no strong, clear peak between 0.5 and 5 eV, but rises to 58 μm² per μm³ by 5 eV. The sphere's plasmon needs ε₁ near −3.5 and a small ε₂.", "From 2.83 eV to 3.80 eV, ε₁ is negative for one polarisation and positive for another, and that is the widest of several such stretches. But to count as hyperbolic it has to be larger in size than ε₂ in both, and no such range is 0.05 eV wide. Within that stretch it comes nearest at 3.48 eV, where ε is −3.4 + 11i along b and 0.77 + 11i at 37° from c."]}, "run_times": {"this_property": ["r²SCAN single point with independent-particle optics (8 atoms, 320 k-points, 160-point k-mesh for the optics, 149 bands, k·p interpolation between the k-points): 4.0 min on 4 vCPUs (Intel Xeon)."]}}